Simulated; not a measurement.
{"property": "capture of carriers at a defect's level", "host": "α-Al₂O₃", "formula": "Al2O3", "space_group": "R-3c", "defect": "C on a site of O next to an interstitial Cu", "symbol": "C_O–Cu_i", "level": "(+3/+2)", "method": "Every value is calculated by DFT, and not measured, in our plane-wave PAW DFT code. Each is under its method's name: the screened hybrid HSE06; DD-r²SCAN, which is r²SCAN with a share of 1/ε∞ = 0.322 of unscreened exact exchange; the middle-range hybrid HISS; or plain r²SCAN, whose gap is too narrow. The cell has 190 sites, on r²SCAN's lattice, with one mean-value k-point and smooth cutoffs centred on 510 eV (HSE06 and HISS) and 540 eV (DD-r²SCAN and r²SCAN). Each charge's start came from a search of many sites, shapes and spins in r²SCAN and HSE06, on an earlier build. HSE06 relaxed those starts. To find two states that a downhill path joins, one charge's structure is then given the other charge and relaxed. Each method relaxed both states at those spins, and followed each along the line through the minima, with closed shells kept unpolarised. Lower electronic states were searched for at both minima's structures, and not at the other points. The points take a looser SCF tolerance than the default, which moved a test's energy by under 0.2 meV. Where the carrier leaves its orbital on the defect, the difference of the two curves is extended as a straight line. Levels have Kumagai and Oba's correction (Phys. Rev. B 89, 195205), and count from that method's own band edges. The ions beyond the cell are added, as a second vibration that a point charge displaces, to the relaxation energies, Huang–Rhys factors, light, barriers and cross-sections. Cross-sections follow Alkauskas, Yan and Van de Walle (Phys. Rev. B 90, 075202), on each method's anharmonic curves. All take HSE06's electron–phonon coupling with the bands within 26 meV of the edge, uncorrected for the cell's charge, and a point charge's Sommerfeld factor at HSE06's harmonic mean mass. That analysis is by our own code. There is no spin–orbit coupling, dispersion term, vibrational entropy or narrowing of the gap by vibrations.", "lab_check": {"result": "This kind missed most of the marks that were set before it was compared with measurements. Only its levels passed. The figures are HSE06's, mostly for Si, Ge and GaN, and no gate oxide or silicon nitride was checked.", "levels": "Passed in HSE06 and DD-r²SCAN, and missed in the other two. 55 of 57 were found, and missed by 0.13 eV on average (10% of the gap), and by up to 0.67. DD-r²SCAN's missed by 0.13, HISS's by 0.18 and r²SCAN's by 0.28. Differences within a host missed by 0.14 eV, which is 90% of their mean size, though those over 0.2 eV had the right sign in 93% of pairs. The only three in oxides (Ga₂O₃ and ZnO) were all about 0.4 eV too shallow (34 to 71% of their depth). HSE06's gaps of GaN and AlN are 8% too narrow, and the other hybrids' 5 to 16% too wide. Oxides' gaps may be further off.", "relaxation_energies": "Missed. 20 were too large by 0.17 eV on average (53% of the measured mean), as an offset and not a factor, and the other hybrids' were larger still. In GaN about 0.07 eV of that comes from how the measured ones are defined. Changes within a host were good to 28%, and those over 0.1 eV had the right sign in 96% of pairs. Ten phonon energies were 37% too low, largely as they leave out the ions beyond the cell.", "light": "Missed. All 16 energies were too low, by 0.45 eV on average (17%; DD-r²SCAN's missed by 12% and HISS's by 11%) and by up to 1.3 in ZnO, though changes over 0.2 eV within a host all had the right sign. Ten widths in GaN were within 11% on average, but their order was unreliable.", "cross_sections": "Missed badly. 30 of 44 got a value. The 16 that release under three times their relaxation energy were off by a median factor of 10, and by up to 10⁵. The other 14 were off by a median factor of about 6,000, and by up to 10¹⁰ or more, nearly all too low, as were all 7 at attractive centres.", "barriers": "Missed. The cross-sections' own had a value for only 11, which missed by 0.02 eV on average, or as much as their size. Of the 16 classical barriers on the curves, 8 were under 0.1 eV, and the rest were 0.12 to 2.3 eV. So a high barrier or a small cross-section here doesn't show that the real capture is slow."}, "known_error": "A random sample, of 69 levels of 25 defects, was repeated in HSE06 in a cell about twice as large, at one k-point. In gaps over 2 eV the levels moved by 0.3% of the gap on average, the relaxation energies by 1.5% of their mean and the barriers by 5% of theirs. In narrower gaps those were 1.3%, 7% and 27%, the last mostly in a few cases. Cross-sections typically moved under twofold, but at worst by over 10⁵ (in Ge). By the later, fuller set of those repeats, about one in nine distances between the minima, and one in seven Huang–Rhys factors, moved by 10% or more. Searching 26 crossings in all coordinates changed their barriers by about 20% of their mean, and lowered 5 by over 0.1 eV. In a small cell, VASP's HSE06 repeated 172 sums of the two relaxation energies to 0.3% of their mean in the wider gaps, and to 0.5% in the narrower. In one more it ended in another electronic state, and was 55% higher. A barrier that rests on an extended curve is rough. Searching 61 defects again, with three times the random moves, found a lower state at 7 of their 183 stable charges (4%).", "definitions": "Q is the mass-weighted distance along the straight line from the higher charge's minimum (x = 0) to the lower's (x = 1). A charge's relaxation energy is its energy at the other's structure above its own minimum. Its phonon energy is from the cell's curvature along Q about that minimum, and its Huang–Rhys factor counts the phonons in its relaxation. A barrier on the curves is the least classical energy at which the two states meet, with the carrier at its band's edge. Tunnelling or a crossing off the line can make a real activation energy far lower, and a repulsive centre's field adds to it. Marcus's is (released − λ)²/4λ, for the mean relaxation energy λ, where the two are within twofold. A capture is inverted if it releases more than the final charge's relaxation energy. Light's energies are vertical ones, between the level and that band's edge. They're given where they lie in the gap and both charges keep the carrier on the defect, and don't show that it glows. A width is at half height, for a Gaussian. It takes one vibration along the line for all those in the cell, and so is narrower than they would give wherever soft and stiff ones both take part. A cross-section is for direct capture by many phonons alone, into one final structure, and is the coefficient over √(3kT/m), with the density-of-states mass. It leaves out capture through excited or hydrogen-like states, other vibrations, Auger capture and light, so a real one can be far larger. The carrier is taken to be in its band, though many oxides trap holes by themselves. A host's atom between the sites, with an empty site beside it, has sometimes just swung aside by about 1 Å, with its bonds whole. A small v is a vacancy.", "notes_with_values_in_HSE06_unless_they_name_another_method": ["Some of these results are doubtful; see the notes after them."], "band_gap_eV": {"HSE06": 8.11, "DD-r²SCAN": 10.15, "HISS": 9.45, "r²SCAN": 7.15}, "level_above_valence_band_eV": {"HSE06": 1.71, "DD-r²SCAN": 2.68, "HISS": 2.33, "r²SCAN": 0.65}, "distance_between_the_minima_u½Å": {"HSE06": 4.96, "DD-r²SCAN": 4.85, "HISS": 4.92, "r²SCAN": 4.89}, "longest_move_of_an_atom_Å": {"HSE06": 0.64, "DD-r²SCAN": 0.62, "HISS": 0.63, "r²SCAN": 0.61}, "part_of_each_relaxation_energy_from_ions_beyond_the_cell_eV": 0.39, "states": [{"charge": 3, "net_spin_μB": 0, "structure_in_HSE06": "One Cu lies between the sites, with 5 O at 1.84 to 2.20 Å, 1 C at 1.99 Å and 2 Al at 2.22 to 2.35 Å. One C lies 0.76 Å from a 4-fold site of O, with 1 O at 1.50 Å, 2 Al at 1.96 to 2.02 Å and 1 Cu at 1.99 Å. Those two atoms are 1.99 Å apart. Of the host's other atoms, these have drawn apart: Al–O from 1.97 to 2.66 Å and Al–O from 1.86 to 2.43 Å.", "relaxation_energy_eV": {"HSE06": 1.77, "DD-r²SCAN": 1.95, "HISS": 2.04, "r²SCAN": 1.19}, "phonon_energy_meV": {"HSE06": 67, "DD-r²SCAN": 68, "HISS": 72, "r²SCAN": 52}, "Huang_Rhys_factor": {"HSE06": 24.0, "DD-r²SCAN": 26.0, "HISS": 27.0, "r²SCAN": 19.0}}, {"charge": 2, "net_spin_μB": 1, "structure_in_HSE06": "One Cu lies between the sites, with 1 C at 1.85 Å, 5 O at 1.94 to 2.06 Å and 2 Al at 2.27 Å. One C lies on a 4-fold site of O, with 1 Cu at 1.85 Å and 4 Al at 1.98 to 2.19 Å. Those two atoms are 1.85 Å apart.", "relaxation_energy_eV": {"HSE06": 1.63, "DD-r²SCAN": 1.91, "HISS": 1.73, "r²SCAN": 1.95}, "phonon_energy_meV": {"HSE06": 42, "DD-r²SCAN": 44, "HISS": 44, "r²SCAN": 41}, "Huang_Rhys_factor": {"HSE06": 33.0, "DD-r²SCAN": 38.0, "HISS": 34.0, "r²SCAN": 42.0}}], "electron_capture": {"reaction": "C_O–Cu_i(+3) + e⁻ → C_O–Cu_i(+2)", "centre": "attractive", "energy_released_eV": {"HSE06": 6.4, "DD-r²SCAN": 7.47, "HISS": 7.12, "r²SCAN": 6.5}, "barrier_rests_on_an_extended_curve_in": "DD-r²SCAN and HISS", "barrier_on_the_curves_eV": {"HSE06": "over 2.5", "DD-r²SCAN": "over 2.5", "HISS": "over 2.5", "r²SCAN": "over 2.5"}, "Marcus's_barrier_eV": {"HSE06": "over 2.5", "DD-r²SCAN": "over 2.5", "HISS": "over 2.5", "r²SCAN": "over 2.5"}, "emitted_light_eV": {"HSE06": 4.77, "DD-r²SCAN": 5.56, "HISS": 5.39, "r²SCAN": 4.55}, "its_width_at_0_K_eV": {"HSE06": 0.56, "r²SCAN": 0.55}, "absorbed_light_that_frees_the_carrier_eV": {"DD-r²SCAN": 9.42, "HISS": 9.16}, "doubts_on_the_cross_section": "In HSE06 the capture releases over three times its relaxation energy, where one vibration gives far too little, and other routes usually take over. An attractive centre often captures much faster through its hydrogen-like states.", "direct_multiphonon_cross_section_at_300_K_cm²": {"HSE06": "under 1e-24", "DD-r²SCAN": "under 1e-24", "HISS": "under 1e-24", "r²SCAN": "under 1e-24"}, "in_HSE06": {"coupling_eV_per_u½Å": 0.013, "coupling_taken_at": "C_O–Cu_i(+3)", "Sommerfeld_factor_at_300_K": 30.0}}, "hole_capture": {"reaction": "C_O–Cu_i(+2) + h⁺ → C_O–Cu_i(+3)", "centre": "repulsive", "energy_released_eV": {"HSE06": 1.71, "DD-r²SCAN": 2.68, "HISS": 2.33, "r²SCAN": 0.65}, "barrier_rests_on_an_extended_curve_in": "HSE06", "barrier_on_the_curves_eV": {"HSE06": 0.01, "HISS": 0.04}, "Marcus's_barrier_eV": {"HSE06": 0.0, "DD-r²SCAN": 0.07, "HISS": 0.03, "r²SCAN": 0.14}, "emitted_light_eV": {"DD-r²SCAN": 0.73, "HISS": 0.28}, "its_width_at_0_K_eV": {"DD-r²SCAN": 0.52}, "absorbed_light_that_frees_the_carrier_eV": {"HSE06": 3.34, "DD-r²SCAN": 4.59, "HISS": 4.05, "r²SCAN": 2.6}, "doubts_on_the_cross_section": "A point charge overstates the repulsion of so heavy or weakly screened a carrier.", "direct_multiphonon_cross_section_at_300_K_cm²": {"HSE06": 8.9e-20, "DD-r²SCAN": 1.8e-21, "HISS": 4.9e-20, "r²SCAN": 3.1e-21}, "its_range_among_the_hybrids_in_decades": 1.7, "in_HSE06": {"coupling_eV_per_u½Å": 0.016, "coupling_taken_at": "C_O–Cu_i(+3)", "Sommerfeld_factor_at_300_K": 5.9e-06, "coefficient_at_300_K_cm³_per_s": 7.1e-13, "cross_section_cm²": {"150 K": 2.5e-21, "450 K": 4.5e-19}, "its_activation_energy_near_300_K_eV": 0.11}}, "agreement_between_methods": {"the_level_lies": {"in the gap's lower half": "HSE06, DD-r²SCAN, HISS and r²SCAN"}, "the_lower_barrier_on_the_curves_is": {"the hole's": "HSE06, DD-r²SCAN, HISS and r²SCAN"}, "the_electron's_capture_is": {"inverted": "HSE06, DD-r²SCAN, HISS and r²SCAN"}, "the_hole's_capture_is": {"not inverted": "HSE06 and r²SCAN", "inverted": "DD-r²SCAN and HISS"}, "range_of_λ_among_the_hybrids_as_percent_of_its_mean": 12}, "atoms_in_HSE06": {"orbital_that_takes_the_carrier": "By Löwdin's projections at x = 0.5 and one k-point, which can make like atoms differ, it has 42% on Cu1 (mostly d), 22% on C1 (mostly p), 14% on O2 (mostly p) and 5% on O5 (mostly p), and 0% on the half of the atoms that is furthest from the defect.", "bonds_and_near_distances_that_change_most_Å_from_+3_to_+2": ["O1–C1 1.502 → 2.705", "Al5–C1 2.843 → 2.193", "Al6–O1 2.662 → 2.047", "Al1–O2 2.434 → 2.060", "O6–Al1 1.786 → 1.969", "O3–Al7 2.248 → 2.077"], "columns": "atom | place at x = 0, in Å from the defect's middle | move to x = 1, in Å | moments at x = 0 and 1, in μB | Bader charges likewise", "nearest_atoms": ["Cu1 | 0.70 0.12 -0.69 | 0.07 0.15 -0.15 | 0.39 -0.18 | 0.91 0.93", "C1 | -0.70 -0.12 0.69 | -0.05 0.41 -0.49 | -0.30 0.74 | -0.86 -1.50", "O1 | -0.20 -0.86 1.90 | 0.29 -0.10 0.55 | -0.03 0.03 | -1.41 -1.71", "O2 | 1.57 -1.26 0.16 | -0.02 0.10 0.09 | 0.05 0.00 | -1.51 -1.59", "Al1 | 0.91 0.70 1.44 | -0.08 -0.32 -0.02 | -0.01 0.04 | 2.54 2.56", "O3 | 0.01 1.63 -1.83 | -0.01 0.09 -0.14 | 0.04 0.00 | -1.63 -1.61", "Al2 | -1.70 -1.25 -0.66 | -0.01 0.08 -0.07 | -0.01 0.05 | 2.56 2.56", "O4 | -0.12 -1.15 -2.07 | 0.00 0.03 0.01 | -0.02 0.02 | -1.67 -1.64", "O5 | 2.34 0.23 -1.93 | 0.02 0.02 -0.04 | 0.04 -0.03 | -1.64 -1.62", "O6 | 1.73 1.80 0.29 | -0.04 -0.06 -0.01 | -0.01 0.00 | -1.70 -1.65", "Al3 | -1.63 1.75 1.61 | 0.05 0.00 -0.02 | -0.04 0.05 | 2.57 2.58", "Al4 | 0.77 0.28 -3.04 | -0.02 0.00 -0.07 | 0.00 0.00 | 2.58 2.58", "Al5 | -1.71 1.74 -1.20 | 0.00 -0.06 0.01 | 0.00 0.07 | 2.58 2.57", "Al6 | 0.81 0.45 3.98 | -0.03 -0.12 -0.10 | 0.00 0.00 | 2.57 2.58", "Al7 | 0.80 3.10 -3.33 | -0.02 -0.02 0.02 | 0.00 0.00 | 2.59 2.59"]}, "curves_in_HSE06": {"columns": "x | Q in u½Å | the cell's energy in eV above its own minimum, of C_O–Cu_i(+3) | of C_O–Cu_i(+2). Brackets mark a point that the curve leaves out, as one charge's electrons are changing their state there or before it, and a dash one that wasn't obtained.", "points": ["-0.32 | -1.59 | 2.691 | 5.301", "-0.26 | -1.29 | 1.455 | 3.729", "-0.19 | -0.93 | 0.611 | 2.542", "-0.16 | -0.80 | 0.420 | 2.241", "0.00 | 0.00 | 0.000 | 1.238", "0.17 | 0.83 | 0.186 | 0.941", "0.33 | 1.65 | 0.502 | 0.837", "0.50 | 2.48 | 0.783 | 0.709", "0.67 | 3.30 | 0.995 | 0.450", "0.83 | 4.13 | (1.161) | 0.138", "1.00 | 4.96 | (1.371) | 0.000", "1.17 | 5.80 | (1.742) | 0.161", "1.32 | 6.56 | (2.318) | 0.623", "1.48 | 7.31 | (3.191) | 1.430", "1.62 | 8.04 | (4.424) | 2.640"]}, "host_crystal": {"primitive_cell_Å": ["-4.7596 0.0000 0.0000", "2.3798 -4.1219 0.0000", "-2.3798 1.3740 4.3321"], "supercell_matrix": [[-2, -3, -1], [0, 2, -1], [3, 0, -1]], "nearest_image_Å": 12.7, "means_over_directions_in_r²SCAN": {"optical_permittivity": 3.1, "static_permittivity": 10.1, "mean_longitudinal_optical_phonon_meV": 108}, "masses_of_one_band_and_valley_in_HSE06": {"electron": {"density_of_states": 0.38, "harmonic_mean": 0.38}, "hole": {"density_of_states": 2.1, "harmonic_mean": 0.9}}}, "notes_on_the_results": {"notes_with_values_in_HSE06_unless_they_name_another_method": ["This C_O–Cu_i(+3) lies 0.70 eV above the lowest that was found at that charge, and so is metastable. The level between the two charges' lowest states is at 2.41 eV from the valence band's edge.", "The search for starts, in HSE06 or r²SCAN, met a state a little under its own lowest C_O–Cu_i(+3), at this charge or another, in which the host had rearranged further or another defect had formed. That state wasn't taken as a start.", "C_O–Cu_i(+3) has opposed moments, and may be a broken-symmetry stand-in for its true spin state.", "In HSE06, DD-r²SCAN and HISS the carrier changes its orbital on the defect between the minima. The curves keep to one orbital, so barriers beyond that change are less sure.", "In HSE06, DD-r²SCAN, HISS and r²SCAN an atom moves by over 0.6 Å, so one straight vibration describes the change only roughly."]}, "run_times": ["HSE06 relaxation and search for lower electronic states in our DFT code, 4 runs (191 atoms): 20 to 56 s each on one H100.", "HSE06 in our DFT code: both charges' relaxations, the points of both curves, and the searches for lower electronic states (191 atoms): 317 s on one H100.", "HSE06 relaxation of the perfect supercell, and band edges in the primitive cell, in our DFT code (190 atoms): 22 s on one H200.", "HSE06 electron–phonon couplings with the band edges in our DFT code (191 atoms): 155 s on one H100.", "DD-r²SCAN in our DFT code: both charges' relaxations, the points of both curves, and the searches for lower electronic states (191 atoms): 482 s on one H100.", "DD-r²SCAN relaxation of the perfect supercell, and band edges in the primitive cell, in our DFT code (190 atoms): 14 s on one H200.", "HISS in our DFT code: both charges' relaxations, the points of both curves, and the searches for lower electronic states (191 atoms): 321 s on one H100.", "HISS relaxation of the perfect supercell, and band edges in the primitive cell, in our DFT code (190 atoms): 28 s on one H200.", "r²SCAN in our DFT code: both charges' relaxations, the points of both curves, and the searches for lower electronic states (191 atoms): 1,141 s on 32 vCPUs (Intel Xeon 6975P-C).", "r²SCAN relaxation of the perfect supercell, and band edges in the primitive cell, in our DFT code (190 atoms): 12 s on 32 vCPUs (AMD EPYC)."]}